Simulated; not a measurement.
{"formula": "AgFeF5", "space_group": "C2/c", "property": "electronic permittivity and Born charges", "method": {"name": "HSE06 perturbation theory, with the ions held, on the structure from r²SCAN+U (U = 2.5 eV on Fe), in its magnetic order", "program": "dft", "known_error": "In our tests of HSE06 on 15 magnetic insulators, beside four in which it gave no value or didn't finish, the electronic permittivity was typically 6% from the measured one, and no crystal's mean error was much over 10%, except in two compounds of Eu, whose values were 20 and 51% too high, but no tested crystal had a moment on a 4d or 5d metal."}, "notes": ["The indices and the reflectance, at normal incidence, hold well below the gap and above the vibrations, and the polarisability is by Clausius and Mossotti's relation. A single permittivity is a mean over directions, and the single index and the reflectance follow from the mean electronic permittivity. The principal indices are listed lowest first, and the birefringence is their spread.", "Tensors have x along a and y in the plane of a and b, and a Born tensor is that of the atom at its site's listed position, with a row for each direction of the field. An element's sites are numbered in the structure's order.", "The structure's stability wasn't tested in HSE06.", "The remaining notes are on the crystal's structure and ground state.", "r²SCAN+U can choose the wrong magnetic order, or give one to a crystal that really has none."], "caution": "Some of these results are doubtful; see the notes after them.", "structure": {"cell": {"a": 7.322, "b": 7.829, "c": 7.677, "beta": 115.61}, "sites": [["Ag", "4a", 0, 0, 0], ["Fe", "4b", 0, 0.5, 0], ["F", "4e", 0, 0.4649, 0.25], ["F", "8f", 0.0289, 0.2608, 0.9776], ["F", "8f", 0.2086, 0.0273, 0.3774]], "relaxed_in": "r²SCAN+U (U = 2.5 eV on Fe)", "starting_structure": "a calculated one, made by putting other elements into a structure from the Materials Project or the Crystallography Open Database and relaxing it with the learned potential PET-OMat"}, "values": {"electronic_permittivity": 2.95, "refractive_index": 1.72, "principal_refractive_indices": [1.528, 1.733, 1.87], "birefringence": 0.342, "reflectance_below_the_gap": 0.07, "electronic_polarisability_Å3_per_formula_unit": 9.32, "electronic_permittivity_tensor": [[2.95, 0, -0.18], [0, 3.5, 0], [-0.18, 0, 2.39]], "born_charges_e": [{"site": "Ag", "mean": 2.41, "tensor": [[2.48, -0.01, -0.56], [0.29, 2.96, -0.14], [-0.31, 0.01, 1.79]]}, {"site": "Fe", "mean": 3.98, "tensor": [[4.1, 0.24, 0.15], [-0.28, 4.27, 0.17], [-0.31, -0.15, 3.57]]}, {"site": "F1", "mean": -1.33, "tensor": [[-1.13, 0, 0.66], [0, -0.73, 0], [0.7, 0, -2.14]]}, {"site": "F2", "mean": -1.28, "tensor": [[-0.6, 0, 0], [0.01, -2.66, -0.01], [0.03, 0, -0.57]]}, {"site": "F3", "mean": -1.25, "tensor": [[-2.13, 0.04, -0.13], [0, -0.59, 0.05], [-0.07, 0.02, -1.04]]}]}, "ground_state": {"method": "r²SCAN+U", "program": "dft", "energy_above_hull_meV_per_atom": 19, "magnetic_order": "antiferromagnetic"}, "notes_on_the_results": {"notes": ["Where the gap without exact exchange is narrow or closed, as it is here, HSE06's electronic permittivity can be far off.", "The remaining notes are on the crystal's structure and ground state.", "The crystal has moments on Ag, which has no U, and in our tests on such compounds the gap in r²SCAN+U was typically a third of HSE06's."]}, "run_times": {"this_property": ["HSE06 single point (14 atoms, 45 k-points, spin-polarised): 62 s on 16 vCPUs (Intel Xeon).", "HSE06 DFPT permittivity and Born charges with their ground state (14 atoms, 45 k-points, further k-points of its own for the field's response, spin-polarised): 10 min on 32 vCPUs (Intel Xeon).", "Together these used 5.7 vCPU-hours."]}}